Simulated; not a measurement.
{"formula": "BaCa2Zn2Ga2", "space_group": "R-3m", "property": "relaxed structure and formation energy", "method": {"name": "r²SCAN", "program": "dft", "known_error": "On alloys and other crystals with few anions or none in our tests, it missed measured formation enthalpies by 0.05 eV per atom and volumes by 1.5% on average."}, "notes": ["A learned potential took the relaxation's first steps, and DFT finished it. No distortion of lower symmetry was looked for, except any that an order of spins or orbitals brings, so the crystal may be unstable against one.", "The hull is built from a list of measured and predicted phases of these elements, in the same method. Most of those were relaxed by a learned potential and then loosely by DFT, which in a few left the potential's cell as it was.", "The states at the Fermi level are averaged over about 0.1 eV.", "The formation energy is relative to bcc Ba, fcc Ca, hcp Zn and α-Ga.", "Our list of phases has no other structure of this formula, so none was compared."], "structure": {"cell": {"a": 4.588, "c": 30.896}, "sites": [["Ba", "3a", 0, 0, 0], ["Ca", "6c", 0, 0, 0.1281], ["Zn", "6c", 0, 0, 0.4129], ["Ga", "6c", 0, 0, 0.2517]], "relaxed_in": "r²SCAN", "before_relaxation": {"source": "a calculated one from the Alexandria database", "space_group": "R-3m", "cell": {"a": 4.637, "c": 30.864}, "sites": [["Ba", "3a", 0, 0, 0], ["Ca", "6c", 0, 0, 0.1286], ["Zn", "6c", 0, 0, 0.4128], ["Ga", "6c", 0, 0, 0.2517]]}}, "values": {"formation_energy_eV_per_atom": -0.413, "energy_above_hull_meV_per_atom": 21, "cohesive_energy_eV_per_atom": 2.53, "band_gap_eV": 0.0, "states_at_fermi_level_per_eV_per_atom": 0.43, "unenhanced_sommerfeld_coefficient_mJ_per_K2_per_mol_of_atoms": 1.01, "density_g_per_cm3": 4.31, "volume_Å3_per_atom": 26.82, "magnetic_order": "none", "dimensions_of_bonding": 3, "is_polar": false, "nearest_neighbours_Å": {"Zn–Ga": 2.65, "Ca–Ga": 3.01, "Ba–Zn": 3.61}, "neighbours": {"Ba": "6 Zn at 3.61 Å, 6 Ga at 3.66 Å and 2 Ca at 3.96 Å", "Ca": "4 Ga (3 at 3.01 and 1 at 3.82 Å), 3 Zn at 3.04 Å, 3 Ca at 3.56 Å and 1 Ba at 3.96 Å", "Zn": "3 Ga at 2.65 Å, 3 Ca at 3.04 Å and 3 Ba at 3.61 Å", "Ga": "3 Zn at 2.65 Å, 4 Ca (3 at 3.01 and 1 at 3.82 Å) and 3 Ba at 3.66 Å"}, "lowest_mixture_of_other_formulas": [{"formula": "Ca2Zn3Ga", "space_group": "Cm", "share_of_atoms": 0.381, "formation_energy_eV_per_atom": -0.406, "structure_is_from": "the Materials Project"}, {"formula": "Ba8Ga7", "space_group": "P2_13", "share_of_atoms": 0.268, "formation_energy_eV_per_atom": -0.468, "structure_is_from": "the Materials Project"}, {"formula": "Ca8Ga7", "space_group": "P2_13", "share_of_atoms": 0.208, "formation_energy_eV_per_atom": -0.519, "structure_is_by_analogy": true}, {"formula": "CaZn2", "space_group": "Imma", "share_of_atoms": 0.143, "formation_energy_eV_per_atom": -0.318, "structure_is_from": "the Materials Project"}], "energy_above_that_mixture_meV_per_atom": 21}, "notes_on_the_results": {"notes": ["No moments survive from a start with parallel spins."]}, "run_times": {"relaxation_and_ground_state": ["The learned potential PET-MAD, first guess at the structure, which DFT may not use (7 atoms): 10 s on 4 vCPUs (AMD EPYC).", "r²SCAN single point, 4 runs (7 atoms): from 5 s (242 k-points, light settings) to 32 s (242 k-points, spin-polarised, light settings) on 4 vCPUs (Intel Xeon), summing to 78 s.", "r²SCAN relaxation (7 atoms, 256 k-points, 5 steps): 39 s on 4 vCPUs (Intel Xeon).", "r²SCAN single point with band energies (7 atoms, 338 k-points, bands at 154 k-points): 18 s on 16 vCPUs (Intel Xeon).", "Together these used 13 vCPU-minutes."]}}